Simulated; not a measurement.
{"reaction": "InCl2(hmds) → InCl2 + hmds", "what": "Loss of hmds from (bis(trimethylsilyl)amido)dichloroindium as a radical, in the gas", "ligands": {"hmds": "bis(trimethylsilyl)amido"}, "about": "Each species is calculated as one uncharged molecule in vacuum, in its lowest form found, whatever its form in a real solid, liquid or vapour. Molecules are chosen to fill series, and some have never been made.", "series": ["Loss of hmds from MCl2(hmds) as a radical, in the gas", "Loss of X from InCl2X as a radical, in the gas", "Loss of hmds from In(hmds)Z2 as a radical, in the gas"], "method": {"program": "The DFT code, in Gaussian basis sets, with all electrons and scalar relativity (X2C).", "structures": "Shapes, conformers and spins were searched with the learned potential OrbMol-v2. The lowest few of each spin were then relaxed in PBE0-D3(BJ), which also gave the harmonic vibrations. That used x2c-TZVPPall on C and H, and the energies' basis on other atoms.", "energies": "Single points on those structures, each with a search for lower electronic states, in x2c-TZVPPall (quadruple zeta from K on) with added diffuse functions, and with no counterpoise correction. Open shells are unrestricted, and so is a singlet where that lowers it. Each species has the spin that is lowest in ωB97M-V, which is the main method. ωB97M(2) is a double hybrid.", "CCSD(T)": "On restricted Hartree–Fock orbitals, in x2c-TZVPPall, plus MP2's change on going to x2c-QZVPPall with added diffuse functions. Hf to Hg instead have cc-pwCVTZ-PP and cc-pwCVQZ-PP, with core potentials. The valence is correlated, with any shells just under it, and the rest is frozen. It isn't extrapolated to a complete basis.", "thermal_terms": "An ideal gas at 1 bar, of rigid rotors with PBE0-D3(BJ)'s unscaled harmonic vibrations. The entropy of modes under about 100 cm⁻¹ is damped by Grimme's formula. Only one conformer counts, so entropies and free energies of floppy molecules are rough. All the methods share these terms, and the spin–orbit shift.", "charges_and_bond_orders": "Intrinsic charges and spin populations come from the DFT code's own form of intrinsic atomic orbitals, and bond orders are Wiberg–Mayer indices in similar orbitals.", "spin_orbit_coupling": "Its shift is that of self-consistent two-component PBE0, in a triple-zeta basis with spin–orbit core potentials on heavy atoms. A light degenerate radical has its first-order lowering instead, and a free F, Cl or Br atom has its hydride's shift plus that lowering (an atom's from the DFT code's built-in PBE atom)."}, "check_against_measurements": "This reaction counts as unchecked, as the check had too few cases like it. On 36 measured main-group bond enthalpies (nearly all to H, halogens or alkyls, and none of them to Ga or In), ωB97M-V is off by a mean of 10 kJ/mol (3.1%), and passes the marks that were set beforehand.", "check_of_the_search": "Of 139 random reactions that were searched again, with 2.5 times the effort and other random starts, 0 of 263 species and 2 of 32 saddles came out over 4 kJ/mol lower. The largest fall in a barrier was 41 kJ/mol (13%). The reaction enthalpies moved by a mean of 0.1 kJ/mol (0.04%). That leaves out 1 whose repeat hadn't ended.", "products_less_reactants": {"enthalpy_at_298_K_kJ_per_mol": {"ωB97M-V": 326.0, "PBE0-D3(BJ)": 308.7, "r²SCAN-D4": 295.8, "ωB97M(2)": 334.1, "CCSD(T)": 332.8}, "agreement": "The 5 values agree on its sign. They span 38 kJ/mol, or 12% of ωB97M-V's.", "its_parts_kJ_per_mol": {"ωB97M-V electronic energy": 333.4, "spin–orbit shift": 0.1, "PBE0-D3(BJ) zero-point energy": -7.7, "heating to 298 K": 0.3}, "PBE0-D3(BJ)_entropy_at_298_K_J_per_mol_K": 206, "ωB97M-V_Gibbs_energy_at_1_bar_kJ_per_mol": {"298 K": 265, "500 K": 220, "700 K": 176}, "D3(BJ)_dispersion's_part_of_PBE0's_value_kJ_per_mol": 25.9}, "the_broken_bond_in_PBE0-D3(BJ)": {"ligand": "hmds", "distances_Å": {"In–N": 2.017}, "bond_order": 0.81, "relaxed_force_constant_N_per_m": 280, "ligand's_intrinsic_charge_e": -0.31, "ligand's_Bader_charge_e": -0.47, "electronic_energy_to_part_the_unrelaxed_fragments_kJ_per_mol": 324, "their_relaxation_afterwards_kJ_per_mol": {"the rest": -2, "the ligand": -8}}, "ceilings_on_the_rate": {"method": "A rough ceiling, as no path was searched: the equilibrium constant, times the rate at which the two products would rejoin if every collision of hard spheres 5 Å across did so, and at most kT/h. A barrier to rejoining, a change of spin or the need to line up makes the real rate lower, perhaps by powers of ten. It's the forward rate alone, in the high-pressure limit, so a small molecule at a reactor's pressure can be far slower, and a surface far faster. The rates aren't checked against measurements, and an error of 10 kJ/mol changes one 8-fold at 300 °C. The methods share their entropies, whose error can be tenfold too, and isn't in the spread.", "200 °C": {"log10_of_the_rate_per_s": {"ωB97M-V": -15.4, "PBE0-D3(BJ)": -13.4, "r²SCAN-D4": -12.0, "ωB97M(2)": -16.2, "CCSD(T)": -16.1}, "spread_across_methods_in_powers_of_ten": 4.2, "in_ωB97M-V": {"set_by": "the products' parting", "ΔH_kJ_per_mol": 324, "log10_of_the_prefactor_of_exp(−ΔH/RT)_per_s": 20.4}}, "300 °C": {"log10_of_the_rate_per_s": {"ωB97M-V": -9.0, "PBE0-D3(BJ)": -7.5, "r²SCAN-D4": -6.3, "ωB97M(2)": -9.8, "CCSD(T)": -9.7}, "spread_across_methods_in_powers_of_ten": 3.5, "in_ωB97M-V": {"set_by": "the products' parting", "ΔH_kJ_per_mol": 323, "log10_of_the_prefactor_of_exp(−ΔH/RT)_per_s": 20.4}}, "400 °C": {"log10_of_the_rate_per_s": {"ωB97M-V": -4.6, "PBE0-D3(BJ)": -3.3, "r²SCAN-D4": -2.3, "ωB97M(2)": -5.2, "CCSD(T)": -5.1}, "spread_across_methods_in_powers_of_ten": 3.0, "in_ωB97M-V": {"set_by": "the products' parting", "ΔH_kJ_per_mol": 321, "log10_of_the_prefactor_of_exp(−ΔH/RT)_per_s": 20.3}}}, "species": [{"species": "InCl2(hmds)", "name": "(bis(trimethylsilyl)amido)dichloroindium", "formula": "C6H18Cl2InNSi2", "spin": "singlet", "starts_relaxed": {"by the learned potential": 32, "by DFT, until clearly higher": 1}, "in_PBE0-D3(BJ)": {"bonds_to_the_centre": [{"ligand": "Cl", "count": 2, "distances_Å": {"In–Cl": 2.318}, "bond_order": 0.89, "relaxed_force_constant_N_per_m": 205, "ligand's_intrinsic_charge_e": -0.37}, {"ligand": "hmds", "count": 1, "distances_Å": {"In–N": 2.017}, "bond_order": 0.81, "relaxed_force_constant_N_per_m": 280, "ligand's_intrinsic_charge_e": -0.31}], "angles_degrees": {"Cl–In–Cl": [115], "Cl–In–N": [122, 123]}, "centre's_charge_e": {"intrinsic": 1.05, "Bader": 1.65}, "dipole_moment_D": 3.34, "highest_filled_level_eV": -7.26, "orbital_gap_eV": 5.34, "zero_point_energy_kJ_per_mol": 604.6, "entropy_at_298_K_J_per_mol_K": 635, "strongest_harmonic_infrared_bands_[cm⁻¹,km/mol]": [[835, 163], [859, 178], [896, 408], [991, 516], [1274, 165]], "atoms_Å": "In 0.000 0.000 0.000; Cl 0.054 -1.068 2.057; Cl -0.796 2.176 0.061; C -2.289 -0.848 -2.081; Si -0.628 -1.045 -2.938; C -0.463 0.280 -4.246; C -0.537 -2.735 -3.733; N 0.592 -0.886 -1.712; Si 2.253 -1.387 -1.762; C 2.426 -3.218 -1.429; C 3.013 -0.968 -3.419; C 3.146 -0.437 -0.408; H -2.433 -1.599 -1.298; H -3.108 -0.971 -2.793; H -2.416 0.149 -1.643; H -0.522 1.273 -3.796; H 0.495 0.204 -4.765; H -1.257 0.199 -4.993; H -0.668 -3.526 -2.992; H -1.319 -2.844 -4.489; H 0.423 -2.896 -4.230; H 1.914 -3.807 -2.192; H 3.476 -3.521 -1.419; H 1.991 -3.475 -0.460; H 2.509 -1.488 -4.237; H 2.957 0.104 -3.617; H 4.065 -1.263 -3.441; H 4.211 -0.681 -0.404; H 3.069 0.645 -0.553; H 2.775 -0.688 0.592"}}, {"species": "InCl2", "name": "indium dichloride", "formula": "Cl2In", "spin": "doublet", "⟨S²⟩_in_ωB97M-V": 0.755, "starts_relaxed": {"by the learned potential": 8, "by DFT, until clearly higher": 3}, "in_PBE0-D3(BJ)": {"bonds_to_the_centre": [{"ligand": "Cl", "count": 2, "distances_Å": {"In–Cl": 2.352}, "bond_order": 0.95, "relaxed_force_constant_N_per_m": 178, "ligand's_intrinsic_charge_e": -0.36}], "angles_degrees": {"Cl–In–Cl": [119]}, "centre's_charge_e": {"intrinsic": 0.72, "Bader": 1.12}, "centre's_intrinsic_spin_population": 0.67, "dipole_moment_D": 2.57, "highest_filled_level_eV": -7.11, "orbital_gap_eV": 2.65, "zero_point_energy_kJ_per_mol": 4.5, "entropy_at_298_K_J_per_mol_K": 312, "strongest_harmonic_infrared_bands_[cm⁻¹,km/mol]": [[320, 19], [349, 82]], "atoms_Å": "In 0.000 0.000 0.000; Cl -2.211 -0.617 0.513; Cl 1.285 -1.389 -1.397"}}, {"species": "hmds", "name": "bis(trimethylsilyl)aminyl radical", "formula": "C6H18NSi2", "smiles": "C[Si](C)(C)[N][Si](C)(C)C", "spin": "doublet", "⟨S²⟩_in_ωB97M-V": 0.754}], "run_times": ["search over shapes, conformers and spins, with the learned potential OrbMol-v2, 3 runs (3 to 30 atoms): 12 to 254 s each on 4 vCPUs (AMD EPYC, Intel Xeon).", "PBE0-D3(BJ) relaxations and vibrations, in the DFT code (30 atoms): 346 s on 16 vCPUs (AMD EPYC).", "single points in four functionals, with PBE0's charges and bond orders, in the DFT code (30 atoms): 212 s on 16 vCPUs (AMD EPYC).", "PBE0-D3(BJ) relaxations and vibrations, in the DFT code (3 atoms): 102 s on 4 vCPUs (AMD EPYC).", "single points in four functionals, with PBE0's charges and bond orders, in the DFT code (3 atoms): 43 s on 4 vCPUs (AMD EPYC).", "PBE0-D3(BJ) relaxations and vibrations, in the DFT code (27 atoms): 251 s on 8 vCPUs (AMD EPYC).", "single points in four functionals, with PBE0's charges and bond orders, in the DFT code (27 atoms): 218 s on 8 vCPUs (AMD EPYC).", "PBE0 single points without and with spin–orbit coupling, in the DFT code (30 atoms): 43 s on 16 vCPUs (AMD EPYC).", "CCSD(T) in a triple-zeta basis, and MP2 in a quadruple-zeta one, in the DFT code, 2 runs (27 to 30 atoms): 50 to 80 s each on one H200.", "PBE0 single points without and with spin–orbit coupling, in the DFT code (3 atoms): 23 s on 4 vCPUs (AMD EPYC).", "CCSD(T) in a triple-zeta basis, and MP2 in a quadruple-zeta one, in the DFT code (3 atoms): 14 s on 8 vCPUs (AMD EPYC).", "PBE0 single points without and with spin–orbit coupling, in the DFT code (27 atoms): 136 s on 8 vCPUs (AMD EPYC).", "PBE0-D3(BJ) single points of the two unrelaxed fragments, in the DFT code (27 atoms): 23 s on 8 vCPUs (AMD EPYC)."]}